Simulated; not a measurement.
{"formula": "Hf3Co8In", "space_group": "P3m1", "property": "relaxed structure and formation energy", "method": {"name": "r²SCAN", "program": "dft", "known_error": "On magnetic metals in our tests, it missed measured formation enthalpies by 0.08 eV per atom and volumes by 2% on average. Its competing phases and elements may have used any of our builds. Put on one zero, their energies agreed within 0.13 meV per atom in nine of ten, but about one magnetic run in fifty ended in another state."}, "notes": ["A learned potential took the relaxation's first steps, and DFT finished it. No distortion of lower symmetry was looked for, except any that an order of spins or orbitals brings, so the crystal may be unstable against one.", "The values with spin–orbit coupling rest on a further run, with no atom moved and the spins started along c. All the others leave it out.", "The hull is built from a list of measured and predicted phases of these elements, in the same method. Most of those were relaxed by a learned potential and then loosely by DFT, which in a few left the potential's cell as it was.", "In our tests the cohesive energies of 22 transition metals missed by 0.4 eV per atom on average, and a compound carries its elements' errors in proportion.", "The states at the Fermi level are averaged over about 0.1 eV.", "A label such as Hf1 counts that element's sites, in the structure's order.", "The formation energy is relative to hcp Hf, ferromagnetic fcc Co (lower in r²SCAN than its usual form) and tetragonal In.", "Our list of phases has no other structure of this formula, so none was compared.", "r²SCAN puts the magnetic metals Cr, Fe and Co too low in energy beside many of their compounds, so one that has been made can seem unstable, most of all where that element is among its competing phases. In our tests, the formation energies of CoSb, Co₂P, Zr₂Co, HfCo₂, FeGe, FeSi and Cr₃Si lay about 0.1 to 0.2 eV per atom above measured ones, but those of Pt's alloys with Cr or Fe (CrPt₃, FePt, FePt₃ and Fe₃Pt) lay about as far below.", "r²SCAN can give a metal moments that are too large, or that the real one lacks, and can choose the wrong order."], "values": {"formation_energy_eV_per_atom": -0.217, "energy_above_hull_meV_per_atom": 44, "cohesive_energy_eV_per_atom": 5.16, "band_gap_eV": 0.0, "states_at_fermi_level_per_eV_per_atom": 0.95, "unenhanced_sommerfeld_coefficient_mJ_per_K2_per_mol_of_atoms": 2.24, "density_g_per_cm3": 11.36, "volume_Å3_per_atom": 13.66, "magnetic_order": "ferromagnetic", "kind_of_order_is_decided_in_this_method": true, "net_moment_μB_per_formula_unit": 10.49, "formation_energy_with_spin_orbit_eV_per_atom": -0.222, "band_gap_with_spin_orbit_eV": 0.0, "states_at_fermi_level_with_spin_orbit_per_eV_per_atom": 0.95, "dimensions_of_bonding": 3, "is_polar": true, "nearest_neighbours_Å": {"Co–Co": 2.39, "Hf–Co": 2.8, "Co–In": 2.84}, "neighbours": {"Hf1": "12 Co (3 at 2.84, 3 at 2.87 and 6 at 2.89 Å), 3 In at 2.95 Å and 1 Hf at 3.00 Å", "Hf2": "12 Co (6 at 2.83, 3 at 2.85 and 3 at 2.86 Å) and 4 Hf (1 at 3.00 and 3 at 3.02 Å)", "Hf3": "12 Co (6 at 2.80, 3 at 2.88 and 3 at 2.91 Å), 1 In at 2.98 Å and 3 Hf at 3.02 Å", "Co1": "6 Co (3 at 2.39 and 3 at 2.48 Å) and 6 Hf (3 at 2.85 and 3 at 2.88 Å) [icosahedron]", "Co2": "6 Co (3 at 2.47 and 3 at 2.48 Å), 3 In at 2.84 Å and 3 Hf at 2.84 Å [icosahedron]", "Co3": "6 Co at 2.39 to 2.47 Å, 5 Hf (2 at 2.83, 2 at 2.89 and 1 at 2.91 Å) and 1 In at 2.84 Å [icosahedron]", "Co4": "6 Co (2 at 2.40, 2 at 2.46 and 2 at 2.48 Å), 4 Hf (2 at 2.80, 1 at 2.86 and 1 at 2.87 Å) and 2 In at 2.90 Å [icosahedron]", "In": "12 Co (6 at 2.84 and 6 at 2.90 Å) and 4 Hf (3 at 2.95 and 1 at 2.98 Å)"}, "lowest_mixture_of_other_formulas": [{"formula": "Hf6Co23", "space_group": "Fm-3m", "share_of_atoms": 0.569, "formation_energy_eV_per_atom": -0.211, "structure_is_from": "the Materials Project"}, {"formula": "Co2HfIn", "space_group": "Fm-3m", "share_of_atoms": 0.333, "formation_energy_eV_per_atom": -0.302, "structure_is_from": "the Materials Project"}, {"formula": "HfCo", "space_group": "Pm-3m", "share_of_atoms": 0.098, "formation_energy_eV_per_atom": -0.412, "structure_is_from": "the Materials Project"}], "energy_above_that_mixture_meV_per_atom": 44}, "structure": {"cell": {"a": 4.859, "c": 8.018}, "sites": [["Hf", "1a", 0, 0, 0], ["Hf", "1a", 0, 0, 0.3747], ["Hf", "1b", "1/3", "2/3", 0.5136], ["Co", "1c", "2/3", "1/3", 0.4341], ["Co", "1c", "2/3", "1/3", 0.9415], ["Co", "3d", 0.4979, 0.5021, 0.1941], ["Co", "3d", 0.8353, 0.1647, 0.6871], ["In", "1b", "1/3", "2/3", 0.8847]], "relaxed_in": "r²SCAN", "before_relaxation": {"source": "a calculated one from the Alexandria database", "space_group": "P3m1", "cell": {"a": 4.855, "c": 7.98}, "sites": [["Hf", "1a", 0, 0, 0], ["Hf", "1a", 0, 0, 0.3741], ["Hf", "1b", "1/3", "2/3", 0.5183], ["Co", "1c", "2/3", "1/3", 0.4361], ["Co", "1c", "2/3", "1/3", 0.9394], ["Co", "3d", 0.4975, 0.5025, 0.1943], ["Co", "3d", 0.835, 0.165, 0.6879], ["In", "1b", "1/3", "2/3", 0.8839]]}}, "notes_on_the_results": {"notes": ["The relaxed crystal is itself among the listed phases, one from Alexandria."]}, "run_times": {"relaxation_and_ground_state": ["The learned potential PET-OMat, first guess at the structure, which DFT may not use (12 atoms): 10 s on 4 vCPUs (AMD EPYC).", "r²SCAN single point, 2 runs (12 atoms, spin-polarised): 65 s (75 k-points) and 71 s (320 k-points, light settings) on 4 vCPUs.", "r²SCAN single point, 7 runs (spin-polarised, light settings): from 34 s to 17 min (both of those: 12 atoms, 320 k-points) on 16 vCPUs, summing to 40 min.", "r²SCAN single point, 4 runs (spin-polarised, light settings): from 49 s to 2.2 min (both of those: 12 atoms, 320 k-points) on one H100 GPU, summing to 5.7 min.", "r²SCAN relaxation (12 atoms, 288 k-points, spin-polarised, 6 steps): 63 s on 4 vCPUs (AMD EPYC 9R45).", "r²SCAN relaxation, 2 runs (spin-polarised): 44 s (12 atoms, 288 k-points, 6 steps) and 76 s (24 atoms, 144 k-points, 8 steps) on 16 vCPUs.", "r²SCAN single point, 8 runs: from 21 s (12 atoms, 320 k-points, light settings) to 2.8 min (12 atoms, 600 k-points, spin-polarised) on 4 vCPUs, summing to 8.3 min.", "r²SCAN single point, 3 runs (spin-polarised): from 3 s (12 atoms, 320 k-points, light settings) to 6 s (24 atoms, 256 k-points, light settings) on one H100 GPU, summing to 14 s.", "r²SCAN single point, 4 runs (spin-polarised): from 17 s (12 atoms, 384 k-points, light settings) to 51 s (24 atoms, 300 k-points) on 16 vCPUs, summing to 2.1 min.", "r²SCAN single point, with its SCF unconverged, 6 runs (spin-polarised, light settings): from 7.0 min to 19 min (both of those: 24 atoms, 192 k-points) on 4 vCPUs, summing to 67 min.", "r²SCAN relaxation, with its SCF unconverged (12 atoms, 288 k-points, spin-polarised): 2.8 min on 16 vCPUs (Intel Xeon).", "r²SCAN relaxation (12 atoms, 288 k-points, spin-polarised, 2 steps): 4.8 min on 16 vCPUs (AMD EPYC).", "r²SCAN single point with band energies (12 atoms, 600 k-points, bands at 161 k-points, spin-polarised): 5 s on one H100 GPU.", "r²SCAN single point with density of states (12 atoms, 144 k-points, 1,152-point k-mesh for the density of states, spin-polarised): 55 s on 4 vCPUs (AMD EPYC).", "r²SCAN+SOC single point with density of states (12 atoms, 144 k-points, 1,152-point k-mesh for the density of states): 37 min on 4 vCPUs (Intel Xeon Platinum 8488C).", "Together these used 21 vCPU-hours and 6.0 min of an H100."]}}